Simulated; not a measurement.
{"step": "cyclo[C(CH2CH3)CHCH(O)CHCHCH]* → PhEt* + O*", "abbreviations": {"PhEt": "ethylbenzene, C8H10"}, "face": "Mo(111)", "about": "Part of a network of reactions for the thermal atomic layer deposition of Mo on itself. The slab was cut from the crystal at rev-vdW-DF2's lattice (a = 3.149 Å), and is 9.7 Å thick, with its lowest 50% of atoms held. In rev-vdW-DF2 its surface energy is 8% above that of the lowest face that was tried, (110). In rev-vdW-DF2's tests of this slab with Cl, CO and an adatom, a finer k-mesh than the energies' moved an energy of adsorption by up to 0.03 eV (1.5%), a wider cell (where the site was the same) by 0.010 eV (0.6%), and more held layers by 0.06 eV (3.7%), where the percentages are of those energies' mean size.", "method": "Plane-wave PAW DFT in our DFT code. rev-vdW-DF2 made the structures and vibrations, from starts that learned potentials proposed, and r²SCAN+rVV10, optB88-vdW and RPBE are single points on those structures. optB88-vdW is close kin to rev-vdW-DF2, so their agreement shows little, and RPBE has no dispersion, so it binds large fragments too weakly. A star marks what is adsorbed. Each fragment is alone in its cell on a clean face, where a film that grows is crowded and rough. Energies are electronic, with no zero-point energy unless they say so. The slab is Mo84, with its lowest 42 atoms held, in a cell of 1.20 nm² by 27.5 Å, with a dipole correction. Its k-mesh is 2×2 shifted for structures and 3×3 shifted for energies, which are extrapolated from a Gaussian smearing of 0.2 eV. Each energy had a search for lower electronic states. rev-vdW-DF2's also tested for a magnet, and the other methods have spin only where it found one. Wavenumbers are with the slab held still, so by the reduced mass the stretch of a bond to one of its atoms is too low, by up to about half where that atom is much the lighter. Reactants and products are each at their lowest found, and apart, from runs that aren't among those timed here. Atoms count as bonded within 1.22 times the sum of their covalent radii plus 0.1 Å, and hollows of different stacking aren't told apart.", "search": "The learned potential PET-MAD began 18 scans and 40 guesses with the bonds half made, and refined the lowest, which it also tried at 24 other places. Another learned potential climbed from 32 copies of the lowest tops. DFT tried 4 of the lowest paths, and a lower one may exist. Moves between sites and conformers are taken to be faster than the step. One calculator jumped between all these structures, which is the likely cause of any warning on its trajectory's energy.", "known_errors": ["Against 15 barriers of small molecules on Ru, Rh, Ir and NiAl, derived from measurements (three are those of functionals that match molecular beams, one of them RPBE), the mean absolute error was 0.41 eV (46% of the mean size) in rev-vdW-DF2, 0.50 (55%) in r²SCAN+rVV10, 0.35 (39%) in optB88-vdW and 0.16 (18%) in RPBE. On average rev-vdW-DF2 put the 7 from the gas 0.56 eV (77%) too low, the 5 splittings on the surface 0.29 eV (31%) too low and the 3 recombinations 0.28 eV (22%) too high. In rev-vdW-DF2, 29 differences between them of over 0.2 eV (0.87 on average) were 58% off, and 86% had the right sign. So rev-vdW-DF2 missed our pass mark (0.2 eV and 25%, with differences under 50% off and 85% right in sign). RPBE met it. Trends between faces are barely tested. No measured case had a halogen, a precursor or a large ligand, or was on Mo or a silicide.", "A random 162 steps were searched again on PET-MAD alone, about three times as hard and from another seed. In rev-vdW-DF2 its top was over 0.1 eV lower (about 14% of a typical barrier) in 24, and that much higher in 11. Only 10 of the lower ones were converged saddles that lead to the products, and those were at most 0.5 eV lower.", "As a test of the program alone, VASP made r²SCAN+rVV10 single points on the same structures for 1099 steps of smaller fragments without spin. Its barriers differed from our DFT code's by a mean 0.004 eV (0.6% of their mean size), and by at most 0.03."], "outcome": "The top is a saddle that was converged on DFT's forces, with a negative curvature along its mode. DFT relaxations from its two sides gave the structures before and after it. Those could stop at 0.05 eV/Å, so either may be a shelf and no true minimum.", "top_above_the_reactants_eV": {"rev-vdW-DF2": 0.22, "r²SCAN+rVV10": 0.32, "optB88-vdW": 0.2, "RPBE": 0.28, "range": "0.12 eV, 47% of their mean size (0.12 eV without RPBE)"}, "reaction_energy_eV": {"rev-vdW-DF2": -1.14, "r²SCAN+rVV10": -1.14, "optB88-vdW": -1.12, "RPBE": -0.93, "range": "0.21 eV, 19% of their mean size (0.02 eV without RPBE)", "signs": "agree"}, "rates": {"about": "By transition-state theory, at kT/h over the highest in free energy of the top and the two sides, with no tunnelling, diffusion or count of equivalent paths. Where two fragments meet, a constant is per site, and is to be multiplied by both coverages. The adsorbate's atoms vibrate harmonically on a rigid slab, with imaginary modes and those under 50 cm⁻¹ raised to that, which understates the entropy of what is loosely bound.", "°C": [200, 300, 400], "forward": {"rev-vdW-DF2_zero_point_change_to_the_top_eV": 0.0, "rev-vdW-DF2_prefactor_over_the_top_at_300_°C_per_s": "1.3e+13", "log10_rate_constant_per_s": {"rev-vdW-DF2": [10.7, 11.2, 11.5], "r²SCAN+rVV10": [9.7, 10.3, 10.8], "optB88-vdW": [11.0, 11.4, 11.7], "RPBE": [10.2, 10.7, 11.1], "range": [1.3, 1.1, 0.9], "range_without_RPBE": [1.3, 1.1, 0.9]}}, "backward": {"rev-vdW-DF2_zero_point_change_to_the_top_eV": 0.07, "rev-vdW-DF2_prefactor_over_the_top_at_300_°C_per_s": "7.5e+12", "log10_rate_constant_per_s": {"rev-vdW-DF2": [-2.4, 0.3, 2.1], "r²SCAN+rVV10": [-3.4, -0.6, 1.4], "optB88-vdW": [-2.0, 0.6, 2.4], "RPBE": [-0.7, 1.7, 3.3], "range": [2.7, 2.3, 1.9], "range_without_RPBE": [1.4, 1.2, 1.0]}}}, "in_rev-vdW-DF2": {"apart": {"cyclo[C(CH2CH3)CHCH(O)CHCHCH]*": "C to 2 Mo (×3); C to 1 Mo (×2); O to 2 Mo", "PhEt*": "C to 1 Mo (×7); H to 1 Mo", "O*": "O to 4 Mo"}, "along_the_path": {"before": {"eV_against_the_top_on_the_structures_mesh": -0.01, "parting_C15–O17_Å": 1.53, "bonded": "C to 1 Mo (×4); C to 2 Mo; O to 3 Mo"}, "top": {"eV_against_the_top_on_the_structures_mesh": 0.0, "parting_C15–O17_Å": 1.65, "bonded": "C to 1 Mo (×3); C to 2 Mo (×2); O to 4 Mo"}, "after": {"eV_against_the_top_on_the_structures_mesh": -0.9, "parting_C15–O17_Å": 2.65, "bonded": "C to 1 Mo (×3); C to 2 Mo (×2); H to 1 Mo; O to 4 Mo"}}, "at_the_top": {"bonds_to_the_slab_Å": {"C8–Mo(s)": [2.27], "C9–Mo(s)": [2.5], "C11–Mo(s)": [2.24, 2.66], "C13–Mo(s)": [2.3, 2.37], "O17–Mo(s)": [2.21, 2.22, 2.23, 2.48], "C18–Mo(s)": [2.36]}, "own_bonds_Å": {"C1–C5": 1.54, "C5–C8": 1.51, "C8–C9": 1.4, "C9–C11": 1.46, "C11–C13": 1.5, "C13–C15": 1.5, "C15–O17": 1.65, "C8–C18": 1.44, "C15–C18": 1.48}, "bader_charge_e": -1.72, "bader_charges_e": {"C1": 0.03, "C5": 0.05, "C8": -0.14, "C9": -0.12, "C11": -0.24, "C13": -0.32, "C15": 0.25, "O17": -1.06, "C18": -0.2}, "work_function_eV": {"clean": 4.27, "with_it": 3.68}, "d_band_centre_of_the_bonded_atoms_when_clean_eV": -0.15, "largest_move_of_a_slab_atom_Å": 0.16, "wavenumbers_cm-1": "194i 40 76 105 150 175 210 215 277 292 309 331 365 426 448 481 522 608 631 697 760 770 801 821 844 894 939 949 972 1034 1050 1072 1100 1147 1164 1207 1228 1253 1290 1298 1301 1355 1390 1428 1443 1453 1468 2720 2771 2908 2933 2944 2957 3013 3014 3017 3072", "structure_Å": "C1 0.00 0.00 4.59; H2 0.58 -0.78 5.09; H3 -1.07 -0.21 4.75; H4 0.23 0.97 5.06; C5 0.33 0.04 3.09; H6 0.15 -0.96 2.64; H7 1.40 0.25 2.94; C8 -0.49 1.08 2.37; C9 0.05 2.34 2.04; H10 1.10 2.54 2.29; C11 -0.78 3.45 1.59; H12 -0.50 4.43 2.04; C13 -2.26 3.21 1.52; H14 -2.81 4.05 2.02; C15 -2.83 1.86 1.83; H16 -3.60 1.88 2.62; O17 -3.82 1.42 0.59; C18 -1.84 0.77 1.98; H19 -2.25 -0.17 2.38; Mo(s) -0.38 0.79 0.12; Mo(s) -1.22 3.33 -0.61; Mo(s) 0.44 5.26 0.08; Mo(s) -3.87 3.84 0.00; Mo(s) -2.89 1.33 -1.43; Mo(s) -5.57 1.90 -0.68; Mo(s) -4.62 -0.57 -0.01"}}, "run_times": ["a search for a fragment's poses with the learned potential PET-MAD (103 atoms): 858 s on 16 vCPUs (AMD EPYC).", "a search for a step's saddles with the learned potential PET-MAD (103 atoms): 1,259 s on 16 vCPUs (Intel Xeon).", "rev-vdW-DF2 search for a saddle and its ends in our DFT code, with the learned potential PET-MAD choosing the steps, 2 runs (103 atoms): 929 to 1,130 s each on 16 vCPUs (AMD EPYC).", "rev-vdW-DF2 relaxation of a slab in our DFT code (84 atoms): 71 s on 16 vCPUs (Intel Xeon).", "rev-vdW-DF2 single point on a slab in our DFT code, with a search for lower electronic states, 3 runs (84 to 103 atoms): 73 to 595 s each on 16 vCPUs (AMD EPYC, Intel Xeon).", "r²SCAN+rVV10 single point on a slab in our DFT code, with a search for lower electronic states, 2 runs (84 to 103 atoms): 220 to 531 s each on 16 vCPUs (AMD EPYC, Intel Xeon).", "optB88-vdW single point on a slab in our DFT code, with a search for lower electronic states, 2 runs (84 to 103 atoms): 70 to 139 s each on 16 vCPUs (AMD EPYC).", "RPBE single point on a slab in our DFT code, with a search for lower electronic states, 2 runs (84 to 103 atoms): 80 to 185 s each on 16 vCPUs (AMD EPYC, Intel Xeon).", "searches for saddles and their ends with a learned potential, and not DFT (103 atoms): 15 s on one shared H100.", "rev-vdW-DF2 force constants of an adsorbate by finite differences in our DFT code, 4 runs (103 atoms): 950 to 2,264 s each on 16 vCPUs (AMD EPYC, Intel Xeon)."]}